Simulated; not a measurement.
{"material": "amorphous SiO₂/largely crystalline HfO₂ with an oxide layer of 50% Ba and 50% In, at 3.6×10¹⁴ cations/cm²", "family": "thinner and thicker dipole layers between amorphous silica and largely crystalline hafnia", "design": {"dopant": "Ba", "codopant": "In", "share": 50, "cations": 4}, "added_cations_1e14_per_cm2": {"Ba": 1.81, "In": 1.81}, "method": "Learned potentials made this structure. NEP89 quenched the two films, and PET-MAD relaxed them, and then, with every mass set to 25 u, melted the middle of the stack at 5000 K, held it at 3200 K for 4.5 ps, cooled it to 1400 K in 9 ps and then to 100 K, and relaxed it. r²SCAN at 500 eV (PAW, Γ point, dipole correction) then relaxed it for up to 12 steps, towards 0.12 eV/Å. Atoms tagged 0 stayed where the potentials put them, and those tagged 2 moved as one body. The undoped stacks' and crystalline oxides' values were calculated beforehand in the DFT code, with the same PAW files. A threshold shift is the vacuum step of a blank, which is the same stack with a layer of HfO₂, less this stack's. The blank's layer has as many cations as this one. What HSE06 adds to the blank is taken from a blank with eight. No cell was tested for whether bonds still join the silica to the hafnia.", "check_against_measurements": "At this dose the method failed its check. With La, Al and Y, mean shifts from the blank were 0.165 V off, where predicting no shift gives 0.166, though the three came out in the measured order. From the stack with no layer, which wasn't the check's zero, they were 0.05 V off. The measured values were interpolated or scaled from other doses, and the other elements and quantities are unchecked at this one. No measured shift was compared for Ba. No measured shift was compared for In.", "limits": "There is no silicon channel, gate metal or fixed charge, and the layer was put at the interface by hand. The potentials have no explicit long-range electrostatics. PET-MAD's energies favour large dipoles more than r²SCAN's do, so it probably exaggerates differences between layers. The slab's free faces can set its gap. The melt's height is fixed by an assumed volume for each oxide, which the added thickness mostly repeats.", "note": "This is one small glass. Its step scatters from glass to glass by 0.6 to 1.2 V, depending on the layer, so only the mean of many is a prediction. A state's shares are as the DFT code divides it among the atoms, and another division would give other shares.", "zero_of_the_shifts": "The blank only adds HfO₂ to HfO₂, which should shift nothing, yet its vacuum step lies 0.21 ± 0.05 V from that of the stack with no layer, for an unknown cause. So the zero of these shifts is unsure by about that much, and those from the blank were mostly more negative than the measured ones.", "threshold_shift_of_all_cells_V": {"mean": -0.468, "standard_error": 0.082, "cells": 128, "mean_from_the_stack_with_no_layer": -0.255}, "r2SCAN": {"vacuum_step_hafnia_less_silica_eV": -1.86, "slab_gap_eV": 3.631, "highest_filled_state_shares": {"O": 0.96, "Si": 0.01, "Hf": 0.02, "Ba": 0.01, "In": 0.01}, "lowest_empty_state_shares": {"O": 0.52, "Si": 0.01, "Hf": 0.23, "Ba": 0.01, "In": 0.23}, "threshold_shift_V": -0.096, "largest_force_left_eV_per_angstrom": 0.109, "dopants": {"Ba": {"effective_coordination_number": 5.73, "oxygen_bond_angstrom": 2.805, "share_of_its_oxygens_on_Si": 0.62, "share_of_its_oxygens_on_Hf": 0.77}, "In": {"effective_coordination_number": 4.42, "oxygen_bond_angstrom": 2.144, "share_of_its_oxygens_on_Si": 0.38, "share_of_its_oxygens_on_Hf": 1.0}}, "Si_O_Si_bridges": 42, "oxygens_on_one_Si": 12, "O_O_bonds": 0}, "structure_from_the_learned_potentials": {"cell_angstrom": [10.5, 10.5, 28.0], "elements": "O O O O O Si O Si O O O O Si O Si O Si O Si O O O O Si O Si Si Si O Si O O O Si O Si Si O Si Si O O Si O O Si O Si O O O O O O O Si Si O O O O Si O O O O O O Si O O Si O O O O Hf O Hf Hf Hf Hf O O O O O O O Hf O O O O O O Hf O Hf Hf O O O O O O Hf O O O O Hf O Hf O O O Hf O Hf O O O O Hf O O O O O Hf Hf Hf O O Hf Hf O O Hf O Hf Hf Hf O Ba In O Ba O O In O", "tags": "111010001010100110011111111010010001111111010010001100111010000001000010112111222221212221211121221211112122112121212222221122122212111112112112111111111", "positions_angstrom": [[4.276, 1.263, 10.864], [2.216, 7.826, 10.062], [5.832, 5.625, 11.617], [7.817, 4.798, 8.131], [10.447, 2.981, 12.806], [1.522, 1.25, 6.381], [5.402, 3.393, 7.875], [4.64, 0.647, 6.512], [6.622, 8.072, 12.008], [2.52, 8.545, 5.561], [4.144, 4.456, 9.994], [1.077, 5.396, 6.861], [4.573, 0.262, 9.601], [9.558, 6.74, 8.093], [8.636, 4.002, 6.975], [9.307, 0.961, 9.081], [1.972, 5.614, 13.205], [3.071, 0.876, 6.267], [10.462, 2.067, 8.734], [3.481, 8.479, 15.358], [0.958, 8.338, 12.412], [7.507, 6.699, 9.873], [4.039, 1.233, 13.504], [9.806, 5.846, 11.48], [9.668, 0.921, 11.661], [0.839, 8.246, 10.846], [6.772, 9.578, 11.349], [1.106, 8.886, 6.278], [8.376, 6.036, 12.277], [4.436, 5.568, 5.879], [0.708, 10.421, 5.818], [0.541, 2.602, 10.153], [4.964, 9.688, 5.878], [10.241, 6.297, 6.673], [1.336, 2.779, 5.775], [5.742, 6.684, 17.586], [4.414, 4.833, 11.593], [6.727, 0.148, 12.524], [3.371, 0.718, 12.136], [9.452, 10.467, 10.345], [3.161, 5.764, 12.105], [9.407, 4.902, 10.197], [2.011, 4.146, 6.407], [0.313, 9.629, 10.196], [1.316, 8.785, 7.905], [4.153, 4.334, 8.359], [1.849, 1.296, 12.023], [5.995, 3.208, 6.35], [0.04, 7.7, 5.895], [4.352, 5.691, 7.5], [10.154, 7.176, 10.638], [5.478, 8.268, 17.668], [7.597, 3.036, 6.244], [9.241, 5.176, 6.006], [3.075, 10.179, 9.434], [0.432, 1.979, 11.664], [7.072, 6.624, 11.439], [9.753, 3.099, 7.716], [8.179, 9.543, 10.538], [5.626, 4.54, 5.485], [3.855, 8.33, 7.8], [4.02, 8.399, 6.17], [4.667, 7.1, 5.434], [5.421, 1.825, 5.746], [1.115, 1.322, 7.926], [5.654, 9.711, 10.168], [2.792, 3.655, 7.761], [5.012, 0.698, 8.096], [2.661, 8.774, 8.822], [3.067, 4.83, 5.366], [4.609, 3.716, 12.757], [8.626, 5.834, 9.061], [2.133, 2.019, 15.257], [3.953, 3.12, 16.828], [2.311, 2.179, 22.633], [0.547, 5.477, 12.42], [4.25, 9.746, 18.438], [2.514, 8.466, 18.09], [7.561, 8.577, 22.206], [2.31, 5.991, 21.111], [0.561, 8.578, 22.209], [0.561, 3.327, 22.208], [7.561, 7.104, 20.818], [0.7, 9.638, 15.061], [0.56, 9.829, 20.624], [2.218, 4.273, 14.112], [0.562, 1.856, 20.819], [5.812, 7.432, 22.632], [0.561, 4.578, 20.626], [0.883, 9.431, 18.593], [9.309, 9.871, 22.58], [5.723, 2.138, 15.205], [1.904, 6.793, 14.311], [4.054, 0.538, 16.925], [9.31, 2.179, 22.632], [5.773, 5.89, 19.031], [4.061, 8.577, 22.209], [7.56, 1.854, 20.818], [9.186, 2.037, 17.097], [5.81, 5.99, 21.11], [7.988, 0.424, 16.868], [0.289, 0.583, 17.538], [2.274, 3.204, 18.727], [4.366, 5.928, 16.992], [2.31, 7.43, 22.635], [7.494, 3.13, 16.966], [5.81, 0.741, 21.108], [9.311, 7.43, 22.634], [5.676, 0.614, 18.91], [9.969, 8.553, 17.572], [4.059, 4.577, 20.627], [9.469, 9.704, 16.013], [7.56, 9.828, 20.622], [3.924, 4.424, 18.521], [4.059, 9.827, 20.625], [0.555, 3.177, 16.91], [2.308, 9.872, 22.583], [2.31, 0.742, 21.109], [0.561, 7.105, 20.819], [9.311, 0.742, 21.107], [5.81, 2.181, 22.633], [5.81, 4.622, 22.585], [9.586, 1.747, 15.138], [9.288, 5.714, 18.912], [7.56, 3.326, 22.209], [4.061, 1.855, 20.819], [2.333, 5.708, 18.994], [4.06, 7.103, 20.822], [7.558, 4.578, 20.625], [2.308, 4.622, 22.585], [7.623, 4.47, 18.532], [9.311, 5.991, 21.11], [5.745, 1.954, 17.254], [0.719, 6.016, 16.939], [5.728, 3.398, 18.696], [2.085, 8.854, 13.938], [3.913, 2.855, 14.535], [9.31, 4.62, 22.582], [2.417, 0.409, 18.956], [0.403, 3.281, 14.76], [5.811, 9.872, 22.582], [2.223, 1.789, 17.28], [0.557, 4.61, 18.477], [4.061, 3.326, 22.21], [7.172, 6.059, 17.032], [5.616, 9.655, 14.681], [2.534, 6.998, 16.505], [8.498, 8.185, 15.289], [7.6, 2.475, 13.28], [9.298, 3.208, 18.782], [3.335, 9.643, 12.515], [9.24, 6.45, 16.108], [9.543, 4.674, 15.103]]}, "structure_after_r2SCAN": {"cell_angstrom": [10.5, 10.5, 28.0], "elements": "O O O O O Si O Si O O O O Si O Si O Si O Si O O O O Si O Si Si Si O Si O O O Si O Si Si O Si Si O O Si O O Si O Si O O O O O O O Si Si O O O O Si O O O O O O Si O O Si O O O O Hf O Hf Hf Hf Hf O O O O O O O Hf O O O O O O Hf O Hf Hf O O O O O O Hf O O O O Hf O Hf O O O Hf O Hf O O O O Hf O O O O O Hf Hf Hf O O Hf Hf O O Hf O Hf Hf Hf O Ba In O Ba O O In O", "tags": "111010001010100110011111111010010001111111010010001100111010000001000010112111222221212221211121221211112122112121212222221122122212111112112112111111111", "positions_angstrom": [[4.306, 1.388, 10.778], [2.215, 7.846, 10.07], [5.895, 5.693, 11.594], [7.817, 4.798, 8.131], [10.474, 3.185, 12.69], [1.522, 1.25, 6.381], [5.402, 3.393, 7.875], [4.64, 0.647, 6.512], [6.644, 8.153, 12.001], [2.52, 8.545, 5.561], [4.16, 4.524, 9.972], [1.077, 5.396, 6.861], [4.583, 0.291, 9.595], [9.558, 6.74, 8.093], [8.636, 4.002, 6.975], [9.286, 1.015, 9.129], [2.079, 5.856, 13.14], [3.071, 0.876, 6.267], [10.462, 2.067, 8.734], [3.586, 8.81, 15.271], [0.985, 8.488, 12.41], [7.533, 6.743, 9.858], [4.105, 1.356, 13.479], [9.853, 5.966, 11.477], [9.761, 0.998, 11.69], [0.863, 8.342, 10.848], [6.817, 9.66, 11.354], [1.106, 8.886, 6.278], [8.42, 6.142, 12.277], [4.436, 5.568, 5.879], [0.708, 10.421, 5.818], [0.572, 2.662, 10.109], [4.964, 9.688, 5.878], [10.241, 6.297, 6.673], [1.336, 2.779, 5.775], [5.885, 7.106, 17.417], [4.452, 4.963, 11.529], [6.79, 0.275, 12.487], [3.443, 0.89, 12.087], [9.502, 10.531, 10.389], [3.248, 5.952, 12.021], [9.449, 4.98, 10.222], [2.011, 4.146, 6.407], [0.373, 9.73, 10.179], [1.316, 8.785, 7.905], [4.153, 4.334, 8.359], [1.928, 1.501, 12.031], [5.995, 3.208, 6.35], [0.04, 7.7, 5.895], [4.352, 5.691, 7.5], [10.157, 7.3, 10.637], [5.614, 8.693, 17.492], [7.597, 3.036, 6.244], [9.241, 5.176, 6.006], [3.101, 10.174, 9.441], [0.486, 2.102, 11.635], [7.116, 6.716, 11.427], [9.753, 3.099, 7.716], [8.25, 9.588, 10.6], [5.626, 4.54, 5.485], [3.855, 8.33, 7.8], [4.02, 8.399, 6.17], [4.667, 7.1, 5.434], [5.421, 1.825, 5.746], [1.115, 1.322, 7.926], [5.707, 9.795, 10.176], [2.792, 3.655, 7.761], [5.012, 0.698, 8.096], [2.661, 8.774, 8.822], [3.067, 4.83, 5.366], [4.617, 3.818, 12.656], [8.626, 5.834, 9.061], [2.186, 2.285, 15.16], [4.053, 3.504, 16.681], [2.45, 2.668, 22.466], [0.623, 5.669, 12.418], [4.375, 10.177, 18.289], [2.665, 8.903, 17.986], [7.7, 9.065, 22.039], [2.449, 6.479, 20.943], [0.7, 9.066, 22.041], [0.7, 3.815, 22.041], [7.7, 7.592, 20.651], [0.853, 9.963, 14.96], [0.699, 10.317, 20.456], [2.319, 4.508, 14.032], [0.701, 2.344, 20.651], [5.951, 7.92, 22.465], [0.7, 5.067, 20.458], [1.012, 9.844, 18.455], [9.448, 10.359, 22.412], [5.843, 2.45, 15.072], [2.096, 7.043, 14.229], [4.186, 0.93, 16.77], [9.449, 2.668, 22.464], [5.937, 6.354, 18.872], [4.201, 9.065, 22.042], [7.699, 2.342, 20.65], [9.28, 2.414, 16.974], [5.949, 6.479, 20.943], [8.1, 0.801, 16.757], [0.399, 0.995, 17.44], [2.388, 3.658, 18.594], [4.52, 6.325, 16.844], [2.45, 7.918, 22.467], [7.605, 3.528, 16.834], [5.949, 1.23, 20.94], [9.45, 7.918, 22.466], [5.806, 1.056, 18.756], [10.122, 8.961, 17.436], [4.198, 5.065, 20.46], [9.609, 10.102, 15.872], [7.699, 10.316, 20.455], [4.051, 4.85, 18.36], [4.198, 10.315, 20.458], [0.666, 3.552, 16.773], [2.447, 10.36, 22.415], [2.449, 1.23, 20.941], [0.7, 7.593, 20.652], [9.45, 1.23, 20.94], [5.95, 2.669, 22.466], [5.949, 5.111, 22.417], [9.698, 2.014, 15.035], [9.411, 6.157, 18.744], [7.7, 3.814, 22.041], [4.2, 2.343, 20.652], [2.471, 6.174, 18.798], [4.199, 7.592, 20.655], [7.698, 5.066, 20.458], [2.447, 5.11, 22.418], [7.744, 4.911, 18.37], [9.45, 6.479, 20.942], [5.866, 2.376, 17.122], [0.817, 6.407, 16.78], [5.846, 3.848, 18.548], [2.199, 9.103, 13.843], [3.979, 3.043, 14.438], [9.449, 5.108, 22.414], [2.556, 0.853, 18.808], [0.493, 3.568, 14.619], [5.95, 10.36, 22.414], [2.314, 2.204, 17.175], [0.664, 5.027, 18.305], [4.2, 3.814, 22.042], [7.298, 6.468, 16.845], [5.777, 9.925, 14.714], [2.654, 7.376, 16.461], [8.644, 8.582, 15.128], [7.646, 2.674, 13.114], [9.417, 3.646, 18.633], [3.396, 9.803, 12.362], [9.361, 6.818, 15.904], [9.665, 4.985, 14.999]]}, "run_times": ["melt and quench of 2 cells with the learned potential PET-MAD, 64 runs (153 atoms): 2,117 to 4,718 s each on 4 vCPUs (AMD EPYC, Intel Xeon).", "r²SCAN relaxation, 128 runs (153 atoms): 93 to 873 s each on 16 vCPUs (AMD EPYC, Intel Xeon).", "HSE06 single point, 4 runs (153 atoms): 339 to 853 s each on 16 vCPUs (AMD EPYC, Intel Xeon)."]}